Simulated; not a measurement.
{"formula": "SrMgInGe2", "space_group": "I-4m2", "property": "orbital make-up of the electronic states", "method": {"name": "r²SCAN, with Löwdin's projections of the states", "program": "our DFT code", "known_error": "In our tests on 61 crystals, our DFT code and VASP agreed within 0.05 eV on a centre and 1 point on a share nine times in ten, but another choice of orbitals often changes a share by 10 to 60% of itself, and typically moves a centre by 0.1 eV, or by 0.3 for an early metal's d and 0.7 for a metal's p."}, "notes": ["Our DFT code projects the states on free atoms' orbitals, made orthogonal by Löwdin's method, and our own script averages over energy, so counts and shares are approximate.", "A shell's centre is the mean energy of the middle 80% of its filled states, over all its element's atoms, and its marks are the means around their 10% and 90% points. Its count includes its share of the bonds, so a formally empty shell has one too.", "Energies are from the Fermi level, and states are counted down to −17 eV. A shell may have gaps between its marks, so its centre is a mean and needn't be a level. Weight in a distant band can pull a mark far out, and the centre too.", "Densities of states are of both spins, and are converged to about 5%, except beside narrow peaks and in dips. Those at the Fermi level are averaged over about 0.1 eV, so beside a steep edge they take in its tail.", "The rest of the states lies in shells that aren't named, such as most elements' outer s, or in no orbital, as between the atoms. Most metals' empty p shells aren't projected on, so their neighbours' counts and shares take in part of that weight.", "The empty d shell of Sr is projected on for the shares, and not for the counts.", "The d shell of Sr is wide enough to take in part of the neighbours' states, so its weight at the Fermi level can be too high.", "These states are calculated without spin–orbit coupling, which would split In 5p."], "structure": {"cell": {"a": 4.435, "c": 12.303}, "sites": [["Sr", "2a", 0, 0, 0], ["Mg", "2c", 0, 0.5, 0.25], ["In", "2d", 0, 0.5, 0.75], ["Ge", "4e", 0, 0, 0.3909]], "relaxed_in": "r²SCAN", "starting_structure": "a calculated one from the Alexandria database"}, "values": {"filled_shells": {"In 5s": {"electrons_per_atom": 1.2, "centre_eV": -6.28, "lower_mark_eV": -10.0, "upper_mark_eV": -2.4}, "In 5p": {"electrons_per_atom": 2.4, "centre_eV": -3.77, "lower_mark_eV": -9.2, "upper_mark_eV": -0.7}, "Ge 4s": {"electrons_per_atom": 1.6, "centre_eV": -8.31, "lower_mark_eV": -10.3, "upper_mark_eV": -2.5}, "Ge 4p": {"electrons_per_atom": 3.4, "centre_eV": -2.75, "lower_mark_eV": -6.1, "upper_mark_eV": -0.7}}, "states_at_the_fermi_level_per_eV_per_atom": 0.31, "mean_states_per_eV_per_atom_in_ranges_from_the_fermi_level": {"−1.5 to 0 eV": 0.33, "−0.3 to 0 eV": 0.32, "0 to 0.3 eV": 0.27, "0 to 1.5 eV": 0.31}, "shares_at_the_fermi_level_percent": {"Ge 4p": 49, "Sr 4d": 17, "In 5p": 14, "Ge 4s": 9, "In 5s": 5, "the rest": 6}, "states_at_the_fermi_level_per_eV_per_atom_of_its_element": {"Sr 4d": 0.26, "In 5s": 0.07, "In 5p": 0.22, "Ge 4s": 0.07, "Ge 4p": 0.38}}, "ground_state": {"method": "r²SCAN", "program": "our DFT code", "energy_above_hull_meV_per_atom": 31, "magnetic_order": "none"}, "notes_on_the_results": {"notes": ["Within 1.5 eV of the Fermi level the density of states, per eV and atom and averaged over about 0.1 eV, is highest (0.70) at the upper end of that range. Within 1.5 eV of the Fermi level it is lowest (0.15) at +0.55 eV."]}, "run_times": {"this_property": ["Our DFT code, r²SCAN single point with density of states, 2 runs (5 atoms, 9×9×9 k-mesh, 16×16×16 k-mesh for the density of states): 18 to 19 s each on 16 vCPUs (AMD EPYC).", "Of these, the runs added for the analysis of the shells (methods run: r²SCAN) used 5.1 vCPU-minutes.", "Of these, the runs added for the analysis of the Fermi level (methods run: r²SCAN) used 4.8 vCPU-minutes.", "A calculation may also rest on runs that weren't added for it."]}}